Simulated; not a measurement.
{"formula": "Na2PbV2O7", "space_group": "R32", "property": "effective masses", "method": {"name": "r²SCAN without spin–orbit coupling or phonons, as the bare bands' conductivity masses, averaged over each edge's carriers at 300 K", "program": "The DFT code and BoltzTraP2 26.3.1"}, "notes": ["A carrier's mass is the harmonic mean over directions.", "The distance to the next band is the least at one k-point, among the states within 0.1 eV of the edge.", "Spin–orbit coupling on its heavy atoms can change the masses markedly.", "Coordinates of k are in the reciprocal axes of the conventional cell.", "The remaining notes are on the crystal's structure and ground state.", "In a chromate or an alkali metal's vanadate, the gap in r²SCAN can be too wide, as four were by 15 to 23% in our tests.", "With spin–orbit coupling a gap in r²SCAN is usually too narrow, so it needn't be nearer the real one than the gap without."], "caution": "Some of these results are doubtful; see the notes after them.", "values": {"electron_mass_mₑ": 5.6, "electron_masses_by_direction_mₑ": {"in the ab plane": 6.7, "along c": 4.2}, "electron_density_of_states_mass_mₑ": 12, "effective_density_of_conduction_states_at_300_K_per_cm3": 9.8e+20, "conduction_bottom_at": "zone-boundary point k = (0.5, 0, 0.5)", "distance_to_the_next_conduction_band_eV": 0.0, "hole_mass_mₑ": 4.1, "hole_masses_by_direction_mₑ": {"in the ab plane": 3.2, "along c": 10}, "hole_density_of_states_mass_mₑ": 3.8, "effective_density_of_valence_states_at_300_K_per_cm3": 1.9e+20, "valence_top_at": "zone-boundary point k = (0, 0, 1.5)", "distance_to_the_next_valence_band_eV": 0.57}, "structure": {"cell": {"a": 5.83, "c": 22.976}, "sites": [["Na", "6c", 0, 0, 0.2656], ["Pb", "3a", 0, 0, 0], ["V", "6c", 0, 0, 0.4225], ["O", "3b", 0, 0, 0.5], ["O", "18f", 0.0255, 0.2846, 0.6023]], "relaxed_in": "r²SCAN", "starting_structure": "a calculated one from the Alexandria database"}, "ground_state": {"method": "r²SCAN", "program": "dft", "energy_above_hull_meV_per_atom": 76, "magnetic_order": "none"}, "notes_on_the_results": {"on_the_method": {"known_error": "We have no test on bands as narrow as its electrons' and holes', whose masses depend strongly on the functional, and whose real carriers often hop as small polarons."}}, "run_times": {"this_property": ["r²SCAN single point with band energies, 3 runs (12 atoms, 49 k-points): from 8 s (bands at 1 k-point) to 20 s (bands at 20 k-points) on 4 vCPUs (Intel Xeon), summing to 43 s.", "r²SCAN single point with band energies, 3 runs (12 atoms, 49 k-points): from 21 s to 37 s (both of those: bands at 320 k-points) on 16 vCPUs (Intel Xeon), summing to 83 s.", "BoltzTraP2, band interpolation and Boltzmann transport (12 atoms, 3 bands, 224 irreducible k-points): 3 s on 4 vCPUs (AMD EPYC).", "Together these used 25 vCPU-minutes."]}}